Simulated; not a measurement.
{"material": "amorphous Al₂O₃ on Si₃Ge", "family": "amorphous insulators on silicon, germanium and other cubic channels", "design": {"channel": "Si3Ge", "host": "Al", "guest": null, "share": 0.2, "nitrogen": 0}, "what": "one periodic stack of amorphous Al₂O₃ and Si₃Ge(001), with two interfaces", "formula": "Al56Ge24O100Si64", "method": "A stack is periodic, with two abrupt interfaces on Si₃Ge(001), and has no native oxide, interlayer, hydrogen or fixed charge. The insulator has just enough extra anions to take the electrons of the faces' cut bonds. The channel is an unstrained, ordered cell of eight atoms, and not a random alloy. The insulator was melted and quenched between the faces by the learned potential PET-MAD, with every mass set to 25 u, under restraints that keep the channel whole, its back bonds free of anions, the anions apart and the film unpolarised. Then r²SCAN relaxed it for up to about eight steps at one k-point, with the channel's inner planes held, and lined up the two sides by the potentials at their atoms. The insulator's edges are medians over 6 cells of the glass alone, which PET-MAD quenched and r²SCAN relaxed. They are from PBE0 with 1/ε∞ of exact exchange, in one snapshot of PET-MAD's zero-point and 300 K vibrations. The channel's edges are HSE06's at r²SCAN's lattice, with the valence edge raised as spin–orbit coupling raises r²SCAN's. The code is our DFT code, but for the channel's lattice and spin–orbit shift and the glass's ε∞, which are VASP's.", "check_against_measurements": {"summary": "This method failed its check, against internal photoemission from one group on 12 channels and photoemission from seven groups on silicon. Between channels, a change in the insulator's conduction edge over the channel's valence edge was 0.68 eV off (root mean square), where 0.5 was allowed and predicting no change gives 0.70. A change of insulator was 0.69 eV off for electrons, against 0.64, and 0.87 for holes, against 0.92. Without silica, both were about twice as far off as predicting no change. Against internal photoemission, the conduction edges of insulators other than silica lay 0.5 eV too low on silicon, on average, and 0.5 eV too high on germanium. Barriers for holes were 0.7 eV too high on average, and Al₂O₃'s and HfO₂'s on silicon 0.9 to 2.3 eV too high. Nine of the alloy channels weren't compared, SiGe among them. The channel's gap, which the barrier for electrons subtracts, is unchecked, as are the density, the permittivity and the bonds.", "properties": {}}, "caveats": ["The potential feels no long-range field, and it sets where the ions near the interface end up, and so the interface's dipole. Melting eight pairs again in r²SCAN moved their mean barriers by up to 0.7 eV, and the standard errors leave that out.", "A stack has a gap if r²SCAN gives it over 0.3 eV at its one k-point. The others are averaged in, and the mean is unsound if they are the majority.", "By our own rule, a cell is partly crystallised if its cations' strongest Bragg peak is over half a perfect crystal's. Glassy ones have 0.15 to 0.4 of it, and some lie between.", "The hybrid's gaps of these glasses can miss those of real films by about 2 eV either way. Silica's is 9.9 eV against a measured 8.9 (Afanas'ev and Stesmans, 2000)."], "against_photoemission": "This very pair wasn't compared. In the check's Al₂O₃ on Si, the insulator's conduction edge over the channel's valence edge is 1.37 eV below the median of 4 series of measurements (whose values span 0.6 eV), and the barrier for holes is 1.87 eV above the median of 6 series of measurements (whose values span 1.0 eV). This design may miss by another amount.", "this_stack": {"electron_barrier_ev": null, "hole_barrier_ev": null, "r2scan_gap_at_one_k_point_ev": 1.002}, "mean_of_all_stacks": {"electron_barrier_ev": null, "hole_barrier_ev": null, "percent_with_a_gap": 90.0}, "partly_crystallised": false, "strongest_bragg_peak_of_the_cations": 0.223, "mean_atom_of_the_channel_faces": {"bonds_to_insulator_anions": 2.125, "bonds_to_insulator_cations": 0.062, "bonds_along_the_face": 0.0, "share_with_under_four_bonds": 0.0}, "largest_force_left_ev_angstrom": 0.041, "quench_ps": 13.8, "structure_from_learned_potential": {"lattice_angstrom": [[10.99, 0.0, 0.0], [0.0, 10.99, 0.0], [0.0, 0.0, 31.016]], "sites_fractional": [["Si", 0.9937, 0.9883, 0.4427], ["Si", 0.2878, 0.2778, 0.4449], ["Si", 0.9916, 0.4781, 0.4446], ["Si", 0.2802, 0.787, 0.4431], ["Si", 0.4964, 0.985, 0.4479], ["Si", 0.7856, 0.274, 0.4439], ["Si", 0.4939, 0.4855, 0.4468], ["Si", 0.7895, 0.7821, 0.4439], ["Ge", 0.1329, 0.3709, 0.4008], ["Si", 0.392, 0.1314, 0.4023], ["Ge", 0.1326, 0.8796, 0.3982], ["Si", 0.386, 0.6323, 0.4033], ["Ge", 0.6326, 0.3756, 0.4017], ["Si", 0.8868, 0.1311, 0.3996], ["Ge", 0.6345, 0.8773, 0.4017], ["Si", 0.8893, 0.6301, 0.402], ["Si", 0.0062, 0.2523, 0.3542], ["Ge", 0.259, 0.0109, 0.3553], ["Si", 0.0058, 0.752, 0.3547], ["Ge", 0.2555, 0.5072, 0.3566], ["Si", 0.507, 0.2533, 0.3552], ["Ge", 0.7547, 0.0072, 0.3553], ["Si", 0.5058, 0.7528, 0.3561], ["Ge", 0.7558, 0.5076, 0.3563], ["Si", 0.1236, 0.1264, 0.31], ["Si", 0.3764, 0.3736, 0.31], ["Si", 0.1236, 0.6264, 0.31], ["Si", 0.3764, 0.8736, 0.31], ["Si", 0.6236, 0.1264, 0.31], ["Si", 0.8764, 0.3736, 0.31], ["Si", 0.6236, 0.6264, 0.31], ["Si", 0.8764, 0.8736, 0.31], ["Si", 0.9986, 0.0014, 0.2667], ["Si", 0.2514, 0.2486, 0.2667], ["Si", 0.9986, 0.5014, 0.2667], ["Si", 0.2514, 0.7486, 0.2667], ["Si", 0.4986, 0.0014, 0.2667], ["Si", 0.7514, 0.2486, 0.2667], ["Si", 0.4986, 0.5014, 0.2667], ["Si", 0.7514, 0.7486, 0.2667], ["Ge", 0.1236, 0.3736, 0.2224], ["Si", 0.3764, 0.1264, 0.2224], ["Ge", 0.1236, 0.8736, 0.2224], ["Si", 0.3764, 0.6264, 0.2224], ["Ge", 0.6236, 0.3736, 0.2224], ["Si", 0.8764, 0.1264, 0.2224], ["Ge", 0.6236, 0.8736, 0.2224], ["Si", 0.8764, 0.6264, 0.2224], ["Si", 0.9986, 0.2486, 0.1772], ["Ge", 0.2514, 0.0014, 0.1772], ["Si", 0.9986, 0.7486, 0.1772], ["Ge", 0.2514, 0.5014, 0.1772], ["Si", 0.4986, 0.2486, 0.1772], ["Ge", 0.7514, 0.0014, 0.1772], ["Si", 0.4986, 0.7486, 0.1772], ["Ge", 0.7514, 0.5014, 0.1772], ["Si", 0.1236, 0.1264, 0.1329], ["Si", 0.3764, 0.3736, 0.1329], ["Si", 0.1236, 0.6264, 0.1329], ["Si", 0.3764, 0.8736, 0.1329], ["Si", 0.6236, 0.1264, 0.1329], ["Si", 0.8764, 0.3736, 0.1329], ["Si", 0.6236, 0.6264, 0.1329], ["Si", 0.8764, 0.8736, 0.1329], ["Si", 0.9998, 0.9982, 0.0864], ["Si", 0.2538, 0.2447, 0.0874], ["Si", 0.9965, 0.5031, 0.092], ["Si", 0.2513, 0.745, 0.0882], ["Si", 0.4979, 0.0048, 0.091], ["Si", 0.7502, 0.2516, 0.0899], ["Si", 0.4974, 0.5022, 0.0876], ["Si", 0.7478, 0.7521, 0.0902], ["Ge", 0.1135, 0.3684, 0.0485], ["Si", 0.3914, 0.1289, 0.0415], ["Ge", 0.1125, 0.8502, 0.0405], ["Si", 0.3763, 0.6279, 0.0417], ["Ge", 0.6341, 0.3844, 0.0442], ["Si", 0.8752, 0.1316, 0.0448], ["Ge", 0.5959, 0.8569, 0.0473], ["Si", 0.8965, 0.6488, 0.0505], ["Si", 0.9681, 0.2816, 0.0008], ["Ge", 0.2797, 0.9609, 0.0043], ["Si", 0.0511, 0.739, 0.9739], ["Ge", 0.2172, 0.509, 0.0028], ["Si", 0.5338, 0.2456, 0.9978], ["Ge", 0.7255, 0.0062, 0.0095], ["Si", 0.479, 0.7272, 0.9822], ["Ge", 0.7865, 0.5141, 0.0041], ["O", 0.963, 0.7872, 0.7277], ["Al", 0.1055, 0.0337, 0.5375], ["Al", 0.2154, 0.775, 0.5436], ["O", 0.2437, 0.0951, 0.5582], ["Al", 0.7157, 0.8256, 0.6211], ["Al", 0.9597, 0.4592, 0.7388], ["Al", 0.2738, 0.8401, 0.919], ["O", 0.7301, 0.4494, 0.8712], ["Al", 0.8268, 0.7202, 0.7521], ["Al", 0.3265, 0.5268, 0.5851], ["O", 0.2224, 0.4978, 0.6361], ["O", 0.1525, 0.6786, 0.7637], ["O", 0.131, 0.9722, 0.7942], ["O", 0.7361, 0.2401, 0.8141], ["O", 0.2173, 0.6221, 0.5582], ["O", 0.4688, 0.2136, 0.5486], ["O", 0.4401, 0.0601, 0.817], ["O", 0.2506, 0.1516, 0.8352], ["O", 0.1331, 0.5402, 0.8402], ["Al", 0.3018, 0.1039, 0.6892], ["O", 0.0197, 0.2201, 0.957], ["O", 0.4939, 0.9871, 0.5902], ["Al", 0.3354, 0.9986, 0.5899], ["Al", 0.7586, 0.7801, 0.9476], ["O", 0.0305, 0.5514, 0.6872], ["Al", 0.0695, 0.0533, 0.7496], ["Al", 0.8534, 0.1715, 0.6999], ["O", 0.7306, 0.9678, 0.8345], ["O", 0.7606, 0.7385, 0.8907], ["Al", 0.3547, 0.3581, 0.9275], ["O", 0.0533, 0.043, 0.4864], ["O", 0.2729, 0.0043, 0.6421], ["Al", 0.7905, 0.5715, 0.8988], ["O", 0.6072, 0.7814, 0.9655], ["O", 0.3682, 0.831, 0.9685], ["O", 0.7, 0.1407, 0.699], ["O", 0.5609, 0.6582, 0.7483], ["O", 0.1822, 0.0073, 0.712], ["O", 0.3859, 0.887, 0.4543], ["Al", 0.4067, 0.1762, 0.8579], ["O", 0.4444, 0.1167, 0.7072], ["Al", 0.8451, 0.4568, 0.5793], ["O", 0.1975, 0.7489, 0.6772], ["Al", 0.2336, 0.3333, 0.6452], ["O", 0.2873, 0.9581, 0.8784], ["O", 0.0173, 0.3017, 0.8623], ["O", 0.8806, 0.3838, 0.4579], ["O", 0.7418, 0.2156, 0.4894], ["O", 0.7369, 0.8261, 0.7237], ["O", 0.915, 0.7755, 0.962], ["O", 0.3092, 0.8373, 0.8043], ["Al", 0.7588, 0.2372, 0.5432], ["O", 0.7529, 0.9568, 0.9511], ["O", 0.011, 0.8981, 0.6483], ["Al", 0.7123, 0.1157, 0.6338], ["O", 0.6343, 0.1414, 0.977], ["O", 0.3038, 0.3838, 0.7892], ["O", 0.5453, 0.0177, 0.4958], ["Al", 0.5068, 0.304, 0.5956], ["O", 0.8906, 0.887, 0.4563], ["O", 0.7027, 0.1098, 0.572], ["O", 0.6331, 0.5892, 0.678], ["O", 0.5775, 0.4567, 0.7979], ["O", 0.5481, 0.8386, 0.8326], ["O", 0.3236, 0.2058, 0.908], ["Al", 0.1625, 0.9076, 0.6668], ["Al", 0.5592, 0.2187, 0.6945], ["O", 0.9335, 0.1349, 0.8091], ["O", 0.1125, 0.2002, 0.7702], ["Al", 0.0835, 0.6862, 0.7128], ["O", 0.5512, 0.3642, 0.7133], ["O", 0.6725, 0.3575, 0.5658], ["O", 0.8149, 0.7335, 0.6546], ["Al", 0.4439, 0.6006, 0.8977], ["Al", 0.7458, 0.7298, 0.5437], ["O", 0.553, 0.5224, 0.4933], ["O", 0.069, 0.0929, 0.8836], ["O", 0.8375, 0.5699, 0.7292], ["Al", 0.1216, 0.5028, 0.5387], ["O", 0.7374, 0.7374, 0.4897], ["Al", 0.7071, 0.8037, 0.8436], ["Al", 0.2166, 0.0824, 0.9064], ["Al", 0.97, 0.2166, 0.6044], ["Al", 0.1494, 0.8084, 0.799], ["O", 0.0566, 0.5171, 0.4894], ["O", 0.2401, 0.4312, 0.9541], ["O", 0.9965, 0.0739, 0.5793], ["O", 0.7476, 0.5701, 0.5562], ["O", 0.6176, 0.7682, 0.5768], ["O", 0.3483, 0.7273, 0.8852], ["Al", 0.2173, 0.539, 0.7892], ["O", 0.0044, 0.513, 0.5787], ["O", 0.5465, 0.6326, 0.8532], ["O", 0.8149, 0.1502, 0.8957], ["Al", 0.802, 0.1086, 0.8403], ["Al", 0.6115, 0.7436, 0.7007], ["O", 0.7567, 0.5923, 0.9536], ["O", 0.4624, 0.6068, 0.952], ["O", 0.3717, 0.5557, 0.7056], ["Al", 0.4109, 0.7385, 0.8318], ["Al", 0.5562, 0.0737, 0.5473], ["O", 0.499, 0.2976, 0.8447], ["O", 0.085, 0.6013, 0.9875], ["Al", 0.875, 0.2778, 0.7874], ["O", 0.9487, 0.563, 0.8858], ["O", 0.9322, 0.0387, 0.7183], ["Al", 0.6046, 0.4904, 0.544], ["O", 0.4815, 0.3217, 0.9582], ["Al", 0.7921, 0.5809, 0.6715], ["O", 0.0756, 0.3166, 0.6306], ["Al", 0.475, 0.797, 0.6028], ["Al", 0.3025, 0.6247, 0.6637], ["Al", 0.3054, 0.2478, 0.5437], ["O", 0.2126, 0.9867, 0.9517], ["O", 0.0543, 0.7781, 0.8406], ["O", 0.8963, 0.3017, 0.7308], ["O", 0.2407, 0.26, 0.6967], ["O", 0.8611, 0.1884, 0.6434], ["Al", 0.9692, 0.2014, 0.9058], ["O", 0.5857, 0.222, 0.636], ["Al", 0.6463, 0.3592, 0.8369], ["Al", 0.9984, 0.4539, 0.8468], ["O", 0.8384, 0.8275, 0.5759], ["Al", 0.2102, 0.3148, 0.7505], ["O", 0.0959, 0.8782, 0.559], ["O", 0.2417, 0.3999, 0.5543], ["O", 0.5642, 0.8186, 0.6533], ["O", 0.349, 0.2738, 0.6145], ["Al", 0.9657, 0.9124, 0.5929], ["O", 0.5689, 0.082, 0.8868], ["O", 0.8732, 0.3853, 0.9839], ["O", 0.2173, 0.7623, 0.489], ["Al", 0.0902, 0.1676, 0.8305], ["O", 0.8584, 0.4715, 0.6372], ["O", 0.7739, 0.9631, 0.6439], ["O", 0.3318, 0.843, 0.5746], ["O", 0.1179, 0.4466, 0.7518], ["Al", 0.2887, 0.9928, 0.821], ["O", 0.2477, 0.2286, 0.4915], ["O", 0.7528, 0.6985, 0.803], ["Al", 0.6102, 0.6104, 0.8002], ["Al", 0.0762, 0.6648, 0.8771], ["O", 0.4765, 0.4632, 0.5789], ["O", 0.385, 0.4589, 0.8825], ["Al", 0.5232, 0.5157, 0.7141], ["O", 0.1318, 0.749, 0.9256], ["O", 0.9187, 0.4298, 0.7973], ["Al", 0.8715, 0.8866, 0.687], ["Al", 0.5653, 0.9935, 0.8396], ["O", 0.8951, 0.3029, 0.5641], ["O", 0.3836, 0.3887, 0.4564], ["Al", 0.6852, 0.0854, 0.9256], ["Al", 0.4207, 0.4385, 0.8241], ["O", 0.3913, 0.6573, 0.6184], ["Al", 0.0329, 0.4805, 0.6345], ["O", 0.3628, 0.5944, 0.8079]]}, "structure_after_r2scan": {"lattice_angstrom": [[10.99, 0.0, 0.0], [0.0, 10.99, 0.0], [0.0, 0.0, 31.016]], "sites_fractional": [["Si", 0.9781, 0.9867, 0.4408], ["Si", 0.2755, 0.2748, 0.4385], ["Si", 0.9808, 0.4742, 0.4424], ["Si", 0.2692, 0.7855, 0.4422], ["Si", 0.4815, 0.9852, 0.4465], ["Si", 0.7769, 0.2696, 0.4416], ["Si", 0.4766, 0.4837, 0.4472], ["Si", 0.7779, 0.7778, 0.4422], ["Ge", 0.123, 0.3728, 0.3978], ["Si", 0.3855, 0.1296, 0.3999], ["Ge", 0.1234, 0.8802, 0.398], ["Si", 0.3776, 0.6324, 0.4034], ["Ge", 0.6229, 0.3771, 0.4028], ["Si", 0.8785, 0.1302, 0.3975], ["Ge", 0.624, 0.8769, 0.4018], ["Si", 0.8818, 0.6286, 0.4015], ["Si", 0.0016, 0.2488, 0.3526], ["Ge", 0.2546, 0.007, 0.3542], ["Si", 0.0014, 0.7489, 0.3542], ["Ge", 0.2533, 0.5064, 0.3554], ["Si", 0.5044, 0.252, 0.3545], ["Ge", 0.7493, 0.0027, 0.3544], ["Si", 0.5011, 0.7499, 0.3556], ["Ge", 0.7519, 0.5044, 0.3559], ["Si", 0.1236, 0.1264, 0.31], ["Si", 0.3764, 0.3736, 0.31], ["Si", 0.1236, 0.6264, 0.31], ["Si", 0.3764, 0.8736, 0.31], ["Si", 0.6236, 0.1264, 0.31], ["Si", 0.8764, 0.3736, 0.31], ["Si", 0.6236, 0.6264, 0.31], ["Si", 0.8764, 0.8736, 0.31], ["Si", 0.9986, 0.0014, 0.2667], ["Si", 0.2514, 0.2486, 0.2667], ["Si", 0.9986, 0.5014, 0.2667], ["Si", 0.2514, 0.7486, 0.2667], ["Si", 0.4986, 0.0014, 0.2667], ["Si", 0.7514, 0.2486, 0.2667], ["Si", 0.4986, 0.5014, 0.2667], ["Si", 0.7514, 0.7486, 0.2667], ["Ge", 0.1236, 0.3736, 0.2224], ["Si", 0.3764, 0.1264, 0.2224], ["Ge", 0.1236, 0.8736, 0.2224], ["Si", 0.3764, 0.6264, 0.2224], ["Ge", 0.6236, 0.3736, 0.2224], ["Si", 0.8764, 0.1264, 0.2224], ["Ge", 0.6236, 0.8736, 0.2224], ["Si", 0.8764, 0.6264, 0.2224], ["Si", 0.9986, 0.2486, 0.1772], ["Ge", 0.2514, 0.0014, 0.1772], ["Si", 0.9986, 0.7486, 0.1772], ["Ge", 0.2514, 0.5014, 0.1772], ["Si", 0.4986, 0.2486, 0.1772], ["Ge", 0.7514, 0.0014, 0.1772], ["Si", 0.4986, 0.7486, 0.1772], ["Ge", 0.7514, 0.5014, 0.1772], ["Si", 0.1236, 0.1264, 0.1329], ["Si", 0.3764, 0.3736, 0.1329], ["Si", 0.1236, 0.6264, 0.1329], ["Si", 0.3764, 0.8736, 0.1329], ["Si", 0.6236, 0.1264, 0.1329], ["Si", 0.8764, 0.3736, 0.1329], ["Si", 0.6236, 0.6264, 0.1329], ["Si", 0.8764, 0.8736, 0.1329], ["Si", 0.9997, 0.9952, 0.0862], ["Si", 0.2535, 0.2439, 0.0878], ["Si", 0.9958, 0.5028, 0.0922], ["Si", 0.2493, 0.7431, 0.0872], ["Si", 0.4987, 0.0055, 0.0909], ["Si", 0.749, 0.2508, 0.0895], ["Si", 0.498, 0.5006, 0.0874], ["Si", 0.7476, 0.7511, 0.0907], ["Ge", 0.1109, 0.3651, 0.0492], ["Si", 0.387, 0.1266, 0.0409], ["Ge", 0.0995, 0.8364, 0.0395], ["Si", 0.3739, 0.6223, 0.041], ["Ge", 0.63, 0.3807, 0.0423], ["Si", 0.8728, 0.1261, 0.0447], ["Ge", 0.5894, 0.8497, 0.0483], ["Si", 0.8961, 0.6494, 0.0499], ["Si", 0.9693, 0.2751, 0.0016], ["Ge", 0.2759, 0.9492, 0.0061], ["Si", 0.0414, 0.7294, 0.9728], ["Ge", 0.2144, 0.5012, 0.0023], ["Si", 0.5266, 0.2392, 0.9968], ["Ge", 0.7204, 0.9947, 0.0132], ["Si", 0.4658, 0.713, 0.9797], ["Ge", 0.788, 0.5063, 0.005], ["O", 0.9405, 0.7849, 0.7256], ["Al", 0.0768, 0.0249, 0.5368], ["Al", 0.1922, 0.765, 0.5416], ["O", 0.2163, 0.0903, 0.5542], ["Al", 0.6917, 0.8202, 0.6192], ["Al", 0.9179, 0.4436, 0.7453], ["Al", 0.2586, 0.8328, 0.918], ["O", 0.6973, 0.4447, 0.8704], ["Al", 0.8076, 0.7182, 0.7512], ["Al", 0.3069, 0.5201, 0.5846], ["O", 0.2153, 0.4918, 0.6342], ["O", 0.1265, 0.6738, 0.76], ["O", 0.1051, 0.9635, 0.7896], ["O", 0.7075, 0.2292, 0.817], ["O", 0.1968, 0.6105, 0.5564], ["O", 0.4322, 0.2065, 0.5514], ["O", 0.4199, 0.0506, 0.821], ["O", 0.2217, 0.1433, 0.8242], ["O", 0.1055, 0.5381, 0.8381], ["Al", 0.2747, 0.1166, 0.6803], ["O", 0.0271, 0.2138, 0.9582], ["O", 0.4666, 0.9833, 0.5888], ["Al", 0.3078, 0.9934, 0.5861], ["Al", 0.7467, 0.7677, 0.9482], ["O", 0.0088, 0.5648, 0.6761], ["Al", 0.043, 0.0487, 0.7464], ["Al", 0.8203, 0.1648, 0.7006], ["O", 0.7163, 0.9523, 0.8306], ["O", 0.7366, 0.7267, 0.8904], ["Al", 0.3484, 0.3466, 0.925], ["O", 0.028, 0.0423, 0.486], ["O", 0.2454, 0.9992, 0.6376], ["Al", 0.7659, 0.5612, 0.8991], ["O", 0.5948, 0.7689, 0.9651], ["O", 0.3572, 0.817, 0.9656], ["O", 0.6684, 0.1319, 0.6968], ["O", 0.5396, 0.6549, 0.7472], ["O", 0.1518, 0.0187, 0.7063], ["O", 0.3723, 0.887, 0.4553], ["Al", 0.3629, 0.1829, 0.8474], ["O", 0.4112, 0.1129, 0.7047], ["Al", 0.8126, 0.4453, 0.5749], ["O", 0.179, 0.7509, 0.6753], ["Al", 0.2003, 0.3365, 0.6484], ["O", 0.2617, 0.9521, 0.8768], ["O", 0.0065, 0.2953, 0.8635], ["O", 0.872, 0.3783, 0.4567], ["O", 0.7347, 0.2031, 0.4861], ["O", 0.7147, 0.8207, 0.7225], ["O", 0.9053, 0.7611, 0.9584], ["O", 0.283, 0.8295, 0.8028], ["Al", 0.7455, 0.226, 0.5398], ["O", 0.7465, 0.944, 0.9542], ["O", 0.9861, 0.8912, 0.6475], ["Al", 0.6864, 0.1109, 0.6329], ["O", 0.6293, 0.1329, 0.9795], ["O", 0.2672, 0.3821, 0.7879], ["O", 0.5264, 0.0252, 0.4945], ["Al", 0.4534, 0.2852, 0.6013], ["O", 0.8771, 0.8838, 0.4547], ["O", 0.6779, 0.1076, 0.5709], ["O", 0.6145, 0.582, 0.678], ["O", 0.5558, 0.4512, 0.7942], ["O", 0.5268, 0.8325, 0.8326], ["O", 0.3031, 0.2009, 0.9007], ["Al", 0.1391, 0.9074, 0.665], ["Al", 0.5288, 0.2113, 0.6937], ["O", 0.9018, 0.122, 0.8166], ["O", 0.0624, 0.1985, 0.7701], ["Al", 0.0591, 0.6834, 0.7083], ["O", 0.518, 0.359, 0.71], ["O", 0.6701, 0.3571, 0.5582], ["O", 0.7892, 0.7293, 0.6534], ["Al", 0.4234, 0.5931, 0.8949], ["Al", 0.7206, 0.7262, 0.5418], ["O", 0.5214, 0.5202, 0.4961], ["O", 0.0598, 0.0866, 0.8842], ["O", 0.8217, 0.5654, 0.7282], ["Al", 0.1009, 0.4901, 0.5376], ["O", 0.7246, 0.7311, 0.4878], ["Al", 0.6882, 0.7951, 0.8429], ["Al", 0.2026, 0.074, 0.9091], ["Al", 0.9462, 0.2087, 0.6052], ["Al", 0.1215, 0.8019, 0.7958], ["O", 0.0475, 0.5099, 0.4872], ["O", 0.2401, 0.4154, 0.9553], ["O", 0.9736, 0.0646, 0.5804], ["O", 0.7164, 0.5708, 0.558], ["O", 0.5935, 0.7729, 0.5739], ["O", 0.3302, 0.721, 0.883], ["Al", 0.1866, 0.5373, 0.7869], ["O", 0.9763, 0.5041, 0.5745], ["O", 0.5197, 0.6241, 0.8486], ["O", 0.8142, 0.1461, 0.9016], ["Al", 0.7649, 0.0994, 0.8485], ["Al", 0.5908, 0.7372, 0.6992], ["O", 0.7465, 0.5812, 0.9545], ["O", 0.4524, 0.5939, 0.9482], ["O", 0.3523, 0.5615, 0.7039], ["Al", 0.3891, 0.7321, 0.8292], ["Al", 0.5322, 0.0712, 0.547], ["O", 0.4682, 0.2926, 0.8372], ["O", 0.0856, 0.5915, 0.9823], ["Al", 0.8489, 0.2572, 0.7912], ["O", 0.9242, 0.5556, 0.885], ["O", 0.9011, 0.0326, 0.7179], ["Al", 0.5788, 0.4812, 0.5455], ["O", 0.4773, 0.2992, 0.9529], ["Al", 0.7728, 0.576, 0.6695], ["O", 0.0467, 0.317, 0.6309], ["Al", 0.4519, 0.7968, 0.6005], ["Al", 0.2836, 0.6264, 0.6612], ["Al", 0.2762, 0.237, 0.5345], ["O", 0.2082, 0.9781, 0.9529], ["O", 0.0239, 0.77, 0.8368], ["O", 0.8546, 0.2921, 0.734], ["O", 0.2008, 0.2623, 0.6989], ["O", 0.8353, 0.1838, 0.6441], ["Al", 0.9657, 0.1969, 0.9083], ["O", 0.5593, 0.2162, 0.6346], ["Al", 0.6181, 0.3527, 0.835], ["Al", 0.978, 0.4449, 0.8483], ["O", 0.8154, 0.8209, 0.5748], ["Al", 0.1677, 0.3098, 0.7517], ["O", 0.0715, 0.8689, 0.5576], ["O", 0.2209, 0.3829, 0.5542], ["O", 0.5413, 0.811, 0.6516], ["O", 0.3146, 0.244, 0.6283], ["Al", 0.9425, 0.9028, 0.5923], ["O", 0.6034, 0.0776, 0.8827], ["O", 0.8761, 0.3793, 0.983], ["O", 0.2023, 0.7565, 0.4873], ["Al", 0.0602, 0.1546, 0.8306], ["O", 0.8268, 0.4637, 0.6337], ["O", 0.7479, 0.9582, 0.6424], ["O", 0.3085, 0.8378, 0.5712], ["O", 0.0781, 0.4454, 0.7494], ["Al", 0.2652, 0.9827, 0.8196], ["O", 0.2253, 0.2187, 0.4833], ["O", 0.7333, 0.6906, 0.8014], ["Al", 0.592, 0.6039, 0.7978], ["Al", 0.0479, 0.6635, 0.8757], ["O", 0.4525, 0.4425, 0.5823], ["O", 0.3667, 0.4505, 0.8795], ["Al", 0.5, 0.512, 0.7128], ["O", 0.1149, 0.7455, 0.9223], ["O", 0.8885, 0.4128, 0.8014], ["Al", 0.8456, 0.8821, 0.6858], ["Al", 0.5515, 0.9864, 0.84], ["O", 0.8794, 0.29, 0.5633], ["O", 0.369, 0.3824, 0.4557], ["Al", 0.6893, 0.0779, 0.9305], ["Al", 0.394, 0.4388, 0.82], ["O", 0.3725, 0.6546, 0.615], ["Al", 0.9934, 0.4763, 0.6305], ["O", 0.3339, 0.5902, 0.8046]]}, "definitions": "The barrier for holes is the channel's valence edge less the insulator's, and that for electrons is the insulator's conduction edge less the channel's. By our own rule, the glass's valence edge passes over one filled level for every 20 anions, which in oxides usually puts it 0.2 to 0.7 eV under the highest, and with nitrogen can put it further. Its conduction edge passes over up to as many empty levels that are spread over fewer than ten atoms.", "notes_on_the_results": {"why_null": "On silicon, melts by this potential put the conduction edges of Al₂O₃, AlN and ZrO₂ 0.9 to 1.7 eV below those from internal photoemission. Si₃Ge wasn't compared, but its faces are mostly silicon, so its barriers are left null too where the cations are mostly Al or mostly Zr."}, "run_times": ["r²SCAN and HSE06 on the channel's crystal in our DFT code (8 atoms): 120 s on 16 vCPUs (Intel Xeon).", "melt, quench and vibrations of the glass with PET-MAD, 6 runs (125 atoms): 1,840 to 2,189 s each on 4 vCPUs (Intel Xeon).", "r²SCAN relaxation of the glass in our DFT code, 6 runs (125 atoms): 111 to 282 s each on 16 vCPUs (AMD EPYC, Intel Xeon).", "levels of the glass in our DFT code, once with HSE06 and twice with dielectric-dependent PBE0, 6 runs (125 atoms): 141 to 354 s each on 16 vCPUs (AMD EPYC, Intel Xeon).", "melt and quench of the insulator on the channel with PET-MAD, 10 runs (244 atoms): 630 to 5,012 s each on 16 vCPUs (AMD EPYC, Intel Xeon).", "r²SCAN relaxation of the stack in our DFT code, 10 runs (244 atoms): 83 to 312 s each on 16 vCPUs (AMD EPYC, Intel Xeon)."]}